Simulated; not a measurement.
{"formula": "K2Pt(CN)4Br2", "space_group": "P2_1/c", "property": "Bader charges", "method": {"name": "r²SCAN, with Bader's analysis of the density", "program": "our DFT code", "known_error": "In our tests on over 100 crystals, our DFT code's and VASP's mean charges of an element differed by 0.01 e in the median, and by about 0.3 e at most, in perchlorates, where our DFT code's match a calculation with all the electrons."}, "notes": ["A Bader charge is not an oxidation state: in a salt it's usually smaller, and in an alloy it also counts how the atoms share the space.", "Our own script averages the atoms' charges, and gives any maximum of the density on a bond between two like atoms of a non-metal or metalloid to those atoms.", "The values leave out spin–orbit coupling.", "The remaining notes are on the crystal's structure and ground state.", "In our tests on compounds of Rh, Ir, Pd, Pt or Au with oxygen or a halogen, the gap in r²SCAN was typically 30 to 50% narrower than HSE06's, which may itself be too wide."], "values": {"mean_charges_e": {"K": 0.89, "Pt": 0.93, "C": 0.89, "N": -1.41, "Br": -0.32}, "mean_basin_volumes_Å3": {"K": 21.2, "Pt": 14.9, "C": 10.6, "N": 22.4, "Br": 39.3}}, "structure": {"cell": {"a": 7.207, "b": 8.979, "c": 8.679, "beta": 106.76}, "sites": [["K", "4e", 0.4986, 0.2239, 0.6225], ["Pt", "2a", 0, 0, 0], ["C", "4e", 0.1959, 0.0468, 0.2099], ["C", "4e", 0.204, 0.0382, 0.8892], ["N", "4e", 0.3167, 0.073, 0.3275], ["N", "4e", 0.3284, 0.0606, 0.8324], ["Br", "4e", 0.1036, 0.7322, 0.0334]], "relaxed_in": "r²SCAN", "starting_structure": "a measured one from the Crystallography Open Database"}, "ground_state": {"method": "r²SCAN", "program": "our DFT code", "energy_above_hull_meV_per_atom": 335, "magnetic_order": "none"}, "run_times": {"this_property": ["Our DFT code, r²SCAN single point with Bader charges (26 atoms, 72 k-points): 18 s on 16 vCPUs (AMD EPYC)."]}}